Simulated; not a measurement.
{"formula": "Cr3Ta8O24", "space_group": "Pmm2", "property": "electric field gradients and quadrupole couplings", "method": {"name": "r²SCAN+U (U = 1 eV on Cr)", "program": "dft", "known_error": "In our tests on 74 crystals, none a known magnet or with a U, 83 quadrupole couplings lay typically 10% from the measured ones, but small ones can be far off, and in four salts with nearly degenerate d orbitals Fe's Mössbauer splittings were mostly 1.6 to 3 times too large."}, "notes": ["The gradients are for atoms at rest. Vzz is the tensor's principal value of largest size. A coupling is the size of eQVzz/h, for the isotope's tabulated quadrupole moment Q (Stone, IAEA, INDC(NDS)-0833, 2021). A site's number counts its element's sites in the structure's order.", "Spin–orbit coupling is left out, which can move the gradients at and beside Ta. In our tests it moved some heavy elements' by next to nothing, and Bi's in Bi₂Se₃ by over half.", "The gradients are those of the magnetic state, whose order, uneven filling of the orbitals or slight distortion can give a site a gradient or an asymmetry that the structure's symmetry forbids. Where it makes a site's atoms differ, the largest is given. An NQR line leaves out the hyperfine field of that order, which would split it.", "The remaining notes are on the crystal's structure and ground state.", "r²SCAN+U can choose the wrong magnetic order, or give one to a crystal that really has none."], "caution": "Some of these results are doubtful; see the notes after them.", "values": {"sites": {"Cr1": {"Vzz_1e21_V_per_m2": -3.92, "asymmetry": 0.16, "isotope": "53Cr", "quadrupole_coupling_size_MHz": 14.2, "highest_NQR_line_MHz": 7.14}, "Cr2": {"Vzz_1e21_V_per_m2": -8.94, "asymmetry": 0.03, "isotope": "53Cr", "quadrupole_coupling_size_MHz": 32.4, "highest_NQR_line_MHz": 16.2}, "Cr3": {"Vzz_1e21_V_per_m2": 0.49, "asymmetry": 0.34, "isotope": "53Cr", "quadrupole_coupling_size_MHz": 1.77, "highest_NQR_line_MHz": 0.903}, "Ta1": {"Vzz_1e21_V_per_m2": -10.1, "asymmetry": 0.83, "isotope": "181Ta", "quadrupole_coupling_size_MHz": 770, "highest_NQR_line_MHz": 153}, "Ta2": {"Vzz_1e21_V_per_m2": -14.5, "asymmetry": 0.09, "isotope": "181Ta", "quadrupole_coupling_size_MHz": 1114, "highest_NQR_line_MHz": 238}, "Ta3": {"Vzz_1e21_V_per_m2": -9.48, "asymmetry": 0.19, "isotope": "181Ta", "quadrupole_coupling_size_MHz": 726, "highest_NQR_line_MHz": 155}, "Ta4": {"Vzz_1e21_V_per_m2": -23.9, "asymmetry": 0.97, "isotope": "181Ta", "quadrupole_coupling_size_MHz": 1832, "highest_NQR_line_MHz": 353}, "Ta5": {"Vzz_1e21_V_per_m2": -14.3, "asymmetry": 0.52, "isotope": "181Ta", "quadrupole_coupling_size_MHz": 1099, "highest_NQR_line_MHz": 229}, "Ta6": {"Vzz_1e21_V_per_m2": -15.6, "asymmetry": 0.05, "isotope": "181Ta", "quadrupole_coupling_size_MHz": 1196, "highest_NQR_line_MHz": 256}, "Ta7": {"Vzz_1e21_V_per_m2": -28.1, "asymmetry": 0.2, "isotope": "181Ta", "quadrupole_coupling_size_MHz": 2150, "highest_NQR_line_MHz": 459}, "Ta8": {"Vzz_1e21_V_per_m2": 19.7, "asymmetry": 0.63, "isotope": "181Ta", "quadrupole_coupling_size_MHz": 1509, "highest_NQR_line_MHz": 310}, "O1": {"Vzz_1e21_V_per_m2": 3.52, "asymmetry": 0.72, "Vzz_axis": "along a (towards a neighbouring Cr)", "isotope": "17O", "quadrupole_coupling_size_MHz": 2.18, "highest_NQR_line_MHz": 0.603}, "O2": {"Vzz_1e21_V_per_m2": -3.88, "asymmetry": 0.91, "Vzz_axis": "along b", "isotope": "17O", "quadrupole_coupling_size_MHz": 2.4, "highest_NQR_line_MHz": 0.644}, "O3": {"Vzz_1e21_V_per_m2": -3.99, "asymmetry": 0.74, "Vzz_axis": "along b", "isotope": "17O", "quadrupole_coupling_size_MHz": 2.47, "highest_NQR_line_MHz": 0.682}, "O4": {"Vzz_1e21_V_per_m2": -3.02, "asymmetry": 0.52, "Vzz_axis": "at 63° to its shortest bond (to Ta)", "isotope": "17O", "quadrupole_coupling_size_MHz": 1.87, "highest_NQR_line_MHz": 0.535}, "O5": {"Vzz_1e21_V_per_m2": -1.02, "asymmetry": 0.28, "Vzz_axis": "at 58° to its shortest bond (to Ta)", "isotope": "17O", "quadrupole_coupling_size_MHz": 0.63, "highest_NQR_line_MHz": 0.186}, "O6": {"Vzz_1e21_V_per_m2": 2.6, "asymmetry": 0.94, "Vzz_axis": "towards a neighbouring Ta", "isotope": "17O", "quadrupole_coupling_size_MHz": 1.61, "highest_NQR_line_MHz": 0.43}, "O7": {"Vzz_1e21_V_per_m2": -4.17, "asymmetry": 0.78, "Vzz_axis": "along a", "isotope": "17O", "quadrupole_coupling_size_MHz": 2.58, "highest_NQR_line_MHz": 0.708}, "O8": {"Vzz_1e21_V_per_m2": -3.93, "asymmetry": 0.75, "Vzz_axis": "along a", "isotope": "17O", "quadrupole_coupling_size_MHz": 2.43, "highest_NQR_line_MHz": 0.67}, "O9": {"Vzz_1e21_V_per_m2": -5.02, "asymmetry": 0.82, "Vzz_axis": "along a", "isotope": "17O", "quadrupole_coupling_size_MHz": 3.11, "highest_NQR_line_MHz": 0.846}, "O10": {"Vzz_1e21_V_per_m2": -4.63, "asymmetry": 0.86, "Vzz_axis": "at 13° to its shortest bond (to Ta)", "isotope": "17O", "quadrupole_coupling_size_MHz": 2.87, "highest_NQR_line_MHz": 0.775}, "O11": {"Vzz_1e21_V_per_m2": -2.85, "asymmetry": 0.88, "Vzz_axis": "along a", "isotope": "17O", "quadrupole_coupling_size_MHz": 1.76, "highest_NQR_line_MHz": 0.476}, "O12": {"Vzz_1e21_V_per_m2": -3.65, "asymmetry": 0.86, "Vzz_axis": "along a", "isotope": "17O", "quadrupole_coupling_size_MHz": 2.26, "highest_NQR_line_MHz": 0.611}}}, "structure": {"cell": {"a": 6.675, "b": 6.674, "c": 9.111}, "sites": [["Cr", "1a", 0, 0, 0], ["Cr", "1b", 0, 0.5, 0.4947], ["Cr", "1c", 0.5, 0, 0.5003], ["Ta", "1a", 0, 0, 0.3335], ["Ta", "1a", 0, 0, 0.6669], ["Ta", "1b", 0, 0.5, 0.162], ["Ta", "1b", 0, 0.5, 0.8275], ["Ta", "1c", 0.5, 0, 0.1691], ["Ta", "1c", 0.5, 0, 0.8066], ["Ta", "1d", 0.5, 0.5, 0.3629], ["Ta", "1d", 0.5, 0.5, 0.9902], ["O", "2e", 0.1946, 0, 0.4986], ["O", "2e", 0.195, 0, 0.8309], ["O", "2e", 0.1983, 0, 0.168], ["O", "2f", 0.2853, 0.5, 0.484], ["O", "2f", 0.2876, 0.5, 0.8557], ["O", "2f", 0.3022, 0.5, 0.1665], ["O", "2g", 0, 0.2988, 0.3279], ["O", "2g", 0, 0.301, 0.6659], ["O", "2g", 0, 0.3025, 0.0017], ["O", "2h", 0.5, 0.1898, 0.6641], ["O", "2h", 0.5, 0.1968, 0.0038], ["O", "2h", 0.5, 0.197, 0.3265]], "relaxed_in": "r²SCAN+U (U = 1 eV on Cr)", "starting_structure": "a calculated one from the Materials Project"}, "ground_state": {"method": "r²SCAN+U", "program": "dft", "energy_above_hull_meV_per_atom": 51, "magnetic_order": "ferrimagnetic", "kind_of_order_is_decided_in_this_method": false}, "notes_on_the_results": {"notes": ["By Löwdin's projections, O10's p orbital along the axis of Vzz holds 1.66 electrons, and the two across it 1.58 each on average; O7's p orbital along the axis of Vzz holds 1.72 electrons, and the two across it 1.64 each on average; O9's p orbital along the axis of Vzz holds 1.73 electrons, and the two across it 1.63 each on average. These counts move charge from anions to cations, so they compare only between sites with like neighbours, and to about 0.03 electron. In our tests an imbalance of under 0.2 electron followed the gradient poorly.", "At Cr1, Cr2, Cr3, Ta1, Ta2, Ta3, Ta4, Ta5, Ta6, Ta7 and Ta8, a coarser mesh of k-points may change the gradient by up to a quarter, or by 0.04 × 10²¹ V/m² where it is small.", "Where the asymmetry is near 1, Vzz's sign and axis say little.", "The remaining notes are on the crystal's structure and ground state.", "The lowest calculated mixture of competing phases rests on the fitted energy of Cr, with which that metal's compounds are usually off by 0.1 eV for each of its atoms, and seldom by over 0.3. Alloys and other metal-rich compounds of Cr are left out in r²SCAN+U, and one of them might lower the mixture.", "The magnetic order is undecided, since the lowest states are too close to rank with confidence.", "The electrons with a U may settle in several states, and this is the lowest that a search found in this cell.", "The ground state's Fermi level lies about 0.6 eV above a gap of about 1.3 eV, with 1 electron between them for every 35 atoms.", "The crystal comes out as a metal with its U, which suits insulators: a U favours moments, and an order of charges or orbitals that would open a gap can be missed."]}, "run_times": {"this_property": ["r²SCAN+U single point with electric field gradients, 2 runs (35 atoms, spin-polarised): 97 s (144 k-points) and 2.8 min (240 k-points) on 16 vCPUs (AMD EPYC).", "r²SCAN+U single point (35 atoms, 240 k-points, spin-polarised): 2.6 min on 16 vCPUs (AMD EPYC).", "Together these used 1.9 vCPU-hours."]}}